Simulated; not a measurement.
{"formula": "Cu2Ga2TeS3", "space_group": "C2", "property": "point defect", "of": {"defect": "Te on S's site", "site": ["S", "4c", 0.25, 0.2769, 0.746]}, "method": {"name": "r²SCAN supercell at one k-point, searched from several starting structures in PBEsol, corrected for its size, and set against HSE06's band edges", "program": "VASP 6.6.1, with our DFT code for the band edges and the permittivity, and pydefect 0.10.1 for the correction"}, "notes": ["An electron that might trap itself beside it wasn't sought. Only the nearest neighbours are listed, so longer bonds may be left out.", "The remaining notes are on the crystal's structure and ground state.", "r²SCAN puts Cu's and Ag's filled d levels too high, so such a compound's gap is typically 0.6 to 1.1 eV too narrow, and can close."], "caution": "Some of these results are doubtful; see the notes after them.", "values": {"host_band_gap_eV": 1.77, "stable_charges": [0], "transition_levels": [], "formation_energy_with_fermi_level_at_valence_band_top_eV": {"0": 0.17, "-1": 2.5, "-2": 4.54}, "formation_energy_with_fermi_level_in_mid_gap_eV": 0.17, "growth_for_these_energies": {"favours_the_defect": "most", "chemical_potentials_from_elements_at_0_K_eV": {"Te": 0.0, "S": -0.73}, "in_equilibrium_with": ["the phases into which the crystal would decompose, in its place", "solid CuGaS₂ from the Materials Project", "solid CuGaTe₂ from the Materials Project"]}}, "structure": {"cell": {"a": 12.141, "b": 5.484, "c": 5.513, "beta": 116.31}, "sites": [["Cu", "4c", 0.1382, 0, 0.8629], ["Ga", "4c", 0.1301, 0.5417, 0.3961], ["Te", "2a", 0, 0.2593, 0], ["S", "2b", 0, 0.78, 0.5], ["S", "4c", 0.25, 0.2769, 0.746]], "relaxed_in": "r²SCAN", "starting_structure": "a calculated one from the Open Quantum Materials Database"}, "ground_state": {"method": "r²SCAN", "program": "our DFT code", "energy_above_hull_meV_per_atom": 42, "magnetic_order": "none"}, "notes_on_the_results": {"notes": ["Charges from +2 to −2 were calculated, in a supercell of 48 atoms whose images lie 10.3 Å apart. There, at one mean-value k-point, away from Γ, VASP relaxed 18 defect structures with PBEsol, and then, with r²SCAN, the best at each charge that the defect held. A relaxation stops, often at its first step in the second functional, once it is predicted to gain under 4 meV more in the first or 8 meV in the second, and that gain is counted. One that runs out of steps may have up to 50 meV left. The size correction (after Kumagai and Oba) uses a static permittivity of 10.7 to 11.6 by axis. Of two sites it is on the one that is lowest at a charge of 0, by 0.20 eV in PBEsol. Its other charges were started only there, and on another site its levels may differ.", "Aligned by the mean electrostatic potential, HSE06's valence-band top lies 0.63 eV below r²SCAN's, and its conduction-band bottom 0.17 eV above r²SCAN's, whose gap is 0.98 eV with the supercell's settings. These values leave out spin–orbit coupling, which narrows the ground state's gap by 0.02 eV. Unless it is said below, a deep level stays put while those edges move, so its depth changes by that edge's shift.", "The defect is neutral at every Fermi level, with no level in the gap.", "At a charge of 0, it has 2 Cu at 2.56 Å and 2 Ga at 2.57 Å, where S had 2 Cu at 2.32 Å and 2 Ga at 2.33 Å.", "These energies put the crystal 42 meV per atom above its competing phases of other formulas, so it is taken as level with them, which narrows the chemical potentials' range or fixes them."], "on_the_method": {"known_error": "This sort of defect wasn't checked systematically, but donors' levels deeper than 0.1 eV were 0.4 eV from measured ones on average, and anion vacancies' 0.6 eV; formation energies were 0.5 eV off for Schottky and Frenkel pairs, nearly all in halides, and a like calculation of neutral oxygen vacancies was 0.8 eV off."}}, "run_times": {"this_property": ["Our DFT code, r²SCAN single point (8 atoms, 60 k-points): 8 s on 4 vCPUs (AMD EPYC).", "Our DFT code, HSE06 single point with band energies (8 atoms, 5×5×5 k-mesh, bands at 3 k-points): 2.5 min on 16 vCPUs (AMD EPYC).", "Our DFT code, r²SCAN single point with band energies (8 atoms, 128 k-points, bands at 4 k-points): 13 s on 4 vCPUs (AMD EPYC).", "Our DFT code, r²SCAN DFPT Γ-point phonons, permittivity and Born charges with their ground state (8 atoms, 128 k-points, 432-point k-mesh for the density and further k-points of its own for the field's response): 2.4 min on 16 vCPUs (AMD EPYC).", "pydefect, finite-size charge corrections, 15 runs: 2 s each on 4 vCPUs (AMD EPYC), summing to 30 s.", "Its runs, timed or not, include those on the perfect crystal, and any on an element, but not those behind its hull of competing phases."]}}